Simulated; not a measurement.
{"formula": "Na6VF8", "space_group": "Fm-3m", "property": "band gap", "method": {"name": "HSE06, without phonons or spin–orbit coupling", "program": "dft", "known_error": "In our tests on 44 magnetic insulators of 3d metals, HSE06 missed the measured gap, mostly an edge of absorption, by 0.7 eV on average, and was usually too wide."}, "notes": ["The least direct gap is taken within one spin.", "Excitations within a partly filled d shell can absorb light far below this gap.", "The remaining notes are on the crystal's structure and ground state.", "r²SCAN+U can choose the wrong magnetic order, or give one to a crystal that really has none."], "caution": "The crystal's structure or ground state is in some doubt; see the notes after the results.", "values": {"band_gap_eV": 3.13, "gap_type": "indirect", "valence_top_at": "X", "conduction_bottom_at": "Γ", "least_direct_gap_eV": 3.17, "least_direct_gap_at": "Γ", "sizes_of_the_largest_moments_within_atomic_spheres_μB": {"V": 2.26}}, "structure": {"cell": {"a": 9.2}, "sites": [["Na", "24d", 0, 0.25, 0.25], ["V", "4a", 0, 0, 0], ["F", "8c", 0.25, 0.25, 0.25], ["F", "24e", 0.226, 0, 0]], "relaxed_in": "r²SCAN+U (U = 1 eV on V)", "starting_structure": "a calculated one from the Alexandria database"}, "ground_state": {"method": "r²SCAN+U", "program": "dft", "energy_above_hull_meV_per_atom": 6, "band_gap_eV": 2.18, "magnetic_order": "ferromagnetic", "kind_of_order_is_decided_in_this_method": false}, "notes_on_the_results": {"notes": ["Both edges belong to the majority spin.", "The remaining notes are on the crystal's structure and ground state.", "The magnetic order is undecided, since the lowest states are too close to rank with confidence.", "The gap depends on the order: in r²SCAN+U and on the same k-points, another state, with opposed spins and no net moment, has a gap that is 0.09 eV wider."]}, "run_times": {"this_property": ["HSE06 single point with band energies (15 atoms, 4×4×4 k-mesh, bands at 1 k-point, spin-polarised): 54 s on 16 vCPUs (Intel Xeon)."]}}